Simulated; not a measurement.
{"formula": "TlYVCl6", "space_group": "P-31c", "property": "phonon spectrum", "method": {"name": "harmonic phonons by finite displacements in r²SCAN+U+rVV10", "program": "Our DFT code for the forces and phonopy 4.13 for the interpolation, with our own scripts for the force constants and sums", "known_error": "In our tests of r²SCAN, 11 of 136 crystals with a measured structure had an imaginary mode, and in 7 crystals whose lowest mode was at 20i to 73i cm⁻¹, VASP's lay within 9 cm⁻¹ of it."}, "notes": ["The LO–TO splitting is from Born charges and ε∞ found by perturbation theory in our DFT code with PBEsol+U, on the crystal as relaxed in PBEsol+U, with a U of 2.4 eV on V, so the longitudinal modes and the highest frequency are less sure than the rest.", "The zone's boundary is listed only where a wave doubles the cell.", "A negative frequency is an imaginary one.", "Wavevectors q are in the reciprocal axes of the conventional cell.", "The vibrations are calculated without spin–orbit coupling, which can shift them with such heavy atoms.", "The remaining notes are on the crystal's structure and ground state.", "In our tests on five chlorides and bromides, the gap in r²SCAN with a U was up to 1.5 eV too narrow.", "With spin–orbit coupling a gap in r²SCAN+U+rVV10 is usually too narrow, so it needn't be nearer the real one than the gap without.", "r²SCAN+U+rVV10 can choose the wrong magnetic order, or give one to a crystal that really has none."], "caution": "Some of these results are doubtful; see the notes after them.", "structure": {"cell": {"a": 6.65, "c": 13.768}, "sites": [["Tl", "2b", 0, 0, 0], ["Y", "2c", "1/3", "2/3", 0.25], ["V", "2d", "2/3", "1/3", 0.25], ["Cl", "12i", 0.0156, 0.3767, 0.6432]], "relaxed_in": "r²SCAN+U+rVV10 (U = 1 eV on V)", "starting_structure": "a calculated one from the Alexandria database"}, "values": {"has_imaginary_modes": null, "highest_frequency_cm-1": 317, "optical_frequencies_at_gamma_cm-1": [32, 33, 36, 36, 38, 38, 53, 53, 55, 61, 61, 65, 65, 84, 87, 94, 97, 103, 103, 105, 105, 112, 120, 148, 148, 150, 150, 188, 188, 192, 192, 215, 215, 221, 221, 235, 236, 244, 245, 247, 247, 249, 249, 263, 263, 266, 267, 270, 270, 279, 316], "frequencies_at_zone_boundary_cm-1": {"M": [1, 10, 19, 27, 35, 38, 40, 40, 42, 46, 61, 64, 72, 72, 80, 81, 84, 88, 94, 96, 97, 100, 107, 108, 117, 121, 126, 126, 146, 146, 190, 191, 194, 196, 217, 222, 225, 227, 234, 237, 241, 242, 249, 256, 258, 261, 268, 270, 270, 271, 272, 276, 278, 295], "L": [12, 12, 27, 27, 33, 33, 38, 38, 45, 45, 63, 63, 72, 72, 81, 81, 86, 86, 95, 95, 98, 98, 107, 107, 119, 119, 126, 126, 146, 146, 192, 192, 194, 194, 220, 220, 225, 225, 236, 236, 241, 241, 251, 251, 259, 259, 269, 269, 271, 271, 274, 274, 287, 287], "A": [20, 20, 20, 20, 24, 24, 49, 49, 49, 49, 49, 49, 63, 63, 63, 63, 87, 87, 96, 96, 104, 104, 104, 104, 120, 120, 149, 149, 149, 149, 190, 190, 190, 190, 218, 218, 218, 218, 235, 235, 245, 245, 248, 248, 248, 248, 267, 267, 267, 267, 267, 267, 316, 316]}, "dispersion_cm-1": {"(ζ, 0, 0)": {"ζ = 0": [0, 0, 0, 32, 33, 37, 37, 38, 38, 53, 55, 58, 61, 63, 65, 65, 84, 87, 94, 97, 103, 105, 105, 106, 112, 120, 148, 150, 150, 152, 188, 188, 192, 192, 215, 215, 221, 221, 235, 235, 244, 245, 247, 249, 249, 263, 263, 266, 267, 271, 271, 279, 298, 316], "ζ = 1/4*": [-5, 17, 24, 29, 34, 36, 40, 41, 44, 48, 61, 64, 65, 66, 68, 72, 81, 82, 90, 92, 101, 104, 108, 109, 118, 120, 139, 139, 146, 149, 190, 192, 193, 193, 219, 219, 220, 222, 235, 236, 242, 243, 249, 250, 256, 261, 267, 268, 270, 271, 272, 277, 296, 296], "ζ = 1/3": [-9, 15, 18, 34, 36, 37, 39, 40, 41, 47, 63, 64, 68, 69, 74, 78, 80, 81, 87, 90, 103, 106, 108, 109, 119, 121, 132, 134, 146, 147, 190, 192, 193, 195, 218, 221, 222, 224, 235, 236, 242, 243, 249, 252, 257, 260, 266, 269, 271, 274, 274, 276, 285, 297], "ζ = 1/2": [1, 10, 19, 27, 35, 38, 40, 40, 42, 46, 61, 64, 72, 72, 80, 81, 84, 88, 94, 96, 97, 100, 107, 108, 117, 121, 126, 126, 146, 146, 190, 191, 194, 196, 217, 222, 225, 227, 234, 237, 241, 242, 249, 256, 258, 261, 268, 270, 270, 271, 272, 276, 278, 295]}, "(ζ, ζ, 0)": {"ζ = 0": [0, 0, 0, 32, 33, 37, 37, 38, 38, 53, 55, 58, 61, 63, 65, 65, 84, 87, 94, 97, 103, 105, 105, 106, 112, 120, 148, 150, 150, 152, 188, 188, 192, 192, 215, 215, 221, 221, 235, 235, 244, 245, 247, 249, 249, 263, 263, 266, 267, 271, 271, 279, 298, 316], "ζ = 1/3*": [26, 26, 36, 36, 37, 37, 40, 40, 40, 41, 56, 60, 70, 72, 82, 82, 88, 88, 91, 91, 96, 96, 105, 106, 122, 122, 131, 131, 139, 141, 189, 191, 195, 195, 221, 224, 224, 228, 236, 236, 246, 246, 246, 247, 260, 260, 263, 263, 274, 274, 278, 278, 278, 289], "ζ = 1/2": [1, 10, 19, 27, 35, 38, 40, 40, 42, 46, 61, 64, 72, 72, 80, 81, 84, 88, 94, 96, 97, 100, 107, 108, 117, 121, 126, 126, 146, 146, 190, 191, 194, 196, 217, 222, 225, 227, 234, 237, 241, 242, 249, 256, 258, 261, 268, 270, 270, 271, 272, 276, 278, 295]}, "(0, 0, ζ)": {"ζ = 0": [0, 0, 0, 33, 37, 37, 38, 38, 45, 53, 53, 55, 61, 61, 65, 65, 84, 89, 94, 97, 103, 103, 105, 105, 120, 122, 148, 148, 150, 150, 188, 188, 192, 192, 215, 215, 221, 221, 235, 235, 245, 245, 247, 247, 249, 249, 263, 263, 266, 267, 271, 271, 312, 316], "ζ = 1/4*": [10, 10, 13, 29, 29, 31, 44, 44, 46, 52, 52, 53, 62, 62, 64, 64, 85, 89, 95, 96, 103, 103, 105, 105, 120, 121, 148, 148, 150, 150, 189, 189, 191, 191, 215, 215, 220, 220, 235, 235, 245, 245, 247, 247, 249, 249, 264, 264, 266, 267, 270, 270, 313, 317], "ζ = 1/2": [20, 20, 20, 20, 24, 24, 49, 49, 49, 49, 49, 49, 63, 63, 63, 63, 87, 87, 96, 96, 104, 104, 104, 104, 120, 120, 149, 149, 149, 149, 190, 190, 190, 190, 218, 218, 218, 218, 235, 235, 245, 245, 248, 248, 248, 248, 267, 267, 267, 267, 267, 267, 316, 316]}}, "density_of_states": {"bin_width_cm-1": 20, "percent_of_modes": [3, 10, 6, 8, 10, 9, 4, 4, 0, 7, 2, 9, 10, 13, 3, 1], "percent_imaginary": 0.1}, "mean_frequency_cm-1": null, "zero_point_energy_meV_per_atom": null, "vibrational_entropy_J_per_K_mol_atoms": null, "isochoric_heat_capacity_J_per_K_mol_atoms": null}, "ground_state": {"method": "r²SCAN+U+rVV10", "program": "our DFT code", "energy_above_hull_meV_per_atom": 41, "magnetic_order": "antiferromagnetic", "kind_of_order_is_decided_in_this_method": false}, "notes_on_the_results": {"notes": ["The force constants are from frozen waves at 4 distinct wavevectors, on a superlattice that is at least 13 Å across. One more wave was calculated, where the interpolation was imaginary.", "It isn't settled whether any mode is imaginary. The lowest calculated mode is 9i cm⁻¹ at q = (1/3, 0, 0). That mode's stiffness is within the calculation's noise of zero. It has 69% of its kinetic energy on Cl and 12% on Y. Cl moves furthest.", "The optical frequencies at Γ are without the shift of the longitudinal modes, which takes none above the highest.", "The sums over the modes don't count as values, since they need every mode to be real, which is in doubt. With every imaginary mode taken as a real one of the same size, the sums over the zone give a mean frequency of 151 cm⁻¹, a zero-point energy of 28.0 meV per atom, and at 298 K an entropy of 40.1 and a heat capacity of 23.5 J/(K·mol of atoms). The lowest gap in the spectrum runs from 152 to 188 cm⁻¹.", "The forces are those of its calculated antiferromagnetic order at 0 K.", "The dispersion's lines are in the reciprocal axes of the conventional cell, and run from Γ up to the wave that doubles the primitive cell. A point with * is interpolated, which is least sure for the lowest branches, and can make a real mode imaginary. At ζ = 0 the longitudinal modes have their shift for that direction. Here the interpolation may well make the lowest modes too soft.", "The remaining notes are on the crystal's structure and ground state.", "The magnetic order is undecided, since the lowest states are too close to rank with confidence.", "The gap depends on the order: in r²SCAN+U+rVV10 and on the same k-points, another state, with a net moment of 3.0 μB per formula unit, has a gap that is 0.12 eV narrower."]}, "run_times": {"this_property": ["Our DFT code, r²SCAN+U+rVV10 single point, 2 runs (18 atoms, spin-polarised): 55 s (32 k-points) and 72 s (30 k-points) on 4 vCPUs (Intel Xeon).", "Our DFT code, r²SCAN+U+rVV10 single point, 77 runs (spin-polarised): from 20 s (18 atoms, 32 k-points) to 3.6 min (54 atoms, 10 k-points) on 16 vCPUs (Intel Xeon), summing to 95 min.", "Our DFT code, PBEsol+U single point (18 atoms, 32 k-points, spin-polarised): 23 s on 4 vCPUs (Intel Xeon).", "Our DFT code, PBEsol+U relaxation, 2 runs (18 atoms, spin-polarised): 17 s (108 k-points, 2 steps) and 22 s (32 k-points, 7 steps) on 16 vCPUs (Intel Xeon).", "Our DFT code, PBEsol+U single point with band energies, 3 runs (18 atoms, 108 k-points, spin-polarised): from 39 s (bands at 40 k-points) to 60 s (bands at 71 k-points) on 16 vCPUs (Intel Xeon), summing to 2.6 min.", "Our DFT code, PBEsol+U DFPT permittivity and Born charges with their ground state (18 atoms, 32 k-points, further k-points of its own for the field's response, spin-polarised): 36 s on 16 vCPUs (Intel Xeon).", "phonopy, phonon spectrum and thermal properties from given force constants (18 atoms): 4 s on 4 vCPUs (AMD EPYC).", "phonopy, phonon density of states from given force constants (18 atoms): 3 s on 4 vCPUs (AMD EPYC).", "phonopy, phonon dispersion from given force constants (18 atoms): 2 s on 4 vCPUs (AMD EPYC).", "Together these used 27 vCPU-hours."]}}